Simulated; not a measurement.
{"formula": "Sc4TiPt5", "space_group": "P4/mmm", "property": "electric field gradients and quadrupole couplings", "method": {"name": "r²SCAN", "program": "dft", "known_error": "These runs use's own PAW data, which differ from the ground state's."}, "notes": ["The gradients are for atoms at rest. Vzz is the tensor's principal value of largest size. A coupling is the size of eQVzz/h, for the isotope's tabulated quadrupole moment Q (Stone, IAEA, INDC(NDS)-0833, 2021). A site's number counts its element's sites in the structure's order.", "Spin–orbit coupling is left out, which can move the gradients at and beside Pt. In our tests it moved some heavy elements' by next to nothing, and Bi's in Bi₂Se₃ by over half."], "caution": "Some of these results are doubtful; see the notes after them.", "values": {"sites": {"Sc1": {"Vzz_1e21_V_per_m2": -0.3, "asymmetry": 0.0, "isotope": "45Sc", "quadrupole_coupling_size_MHz": 1.58, "highest_NQR_line_MHz": 0.338}, "Sc2": {"Vzz_1e21_V_per_m2": -0.42, "asymmetry": 0.0, "isotope": "45Sc", "quadrupole_coupling_size_MHz": 2.25, "highest_NQR_line_MHz": 0.481}, "Ti": {"Vzz_1e21_V_per_m2": 0.64, "asymmetry": 0.0, "isotope": "49Ti", "quadrupole_coupling_size_MHz": 3.81, "highest_NQR_line_MHz": 0.816}, "Pt1": {"Vzz_1e21_V_per_m2": 4.13, "asymmetry": 0.0, "Vzz_axis": "along c"}, "Pt2": {"Vzz_1e21_V_per_m2": -6.95, "asymmetry": 0.0, "Vzz_axis": "along c (towards a neighbouring Pt)"}, "Pt3": {"Vzz_1e21_V_per_m2": 4.57, "asymmetry": 0.0, "Vzz_axis": "along c"}}}, "structure": {"cell": {"a": 3.261, "c": 16.322}, "sites": [["Sc", "2g", 0, 0, 0.1956], ["Sc", "2g", 0, 0, 0.3983], ["Ti", "1a", 0, 0, 0], ["Pt", "1d", 0.5, 0.5, 0.5], ["Pt", "2h", 0.5, 0.5, 0.0889], ["Pt", "2h", 0.5, 0.5, 0.2958]], "relaxed_in": "r²SCAN", "starting_structure": "a calculated one from the Alexandria database"}, "ground_state": {"method": "r²SCAN", "program": "dft", "energy_above_hull_meV_per_atom": 58, "magnetic_order": "none"}, "notes_on_the_results": {"notes": ["By Löwdin's projections in the DFT code, Pt1's d orbitals hold 9.06 electrons, and dxy + dx²−y² − (dxz + dyz)/2 − dz² is −0.01, with z along the axis of Vzz; Pt2's d orbitals hold 8.99 electrons, and dxy + dx²−y² − (dxz + dyz)/2 − dz² is +0.01, with z along the axis of Vzz; Pt3's d orbitals hold 9.05 electrons, and dxy + dx²−y² − (dxz + dyz)/2 − dz² is 0.00, with z along the axis of Vzz. These counts move charge from anions to cations, so they compare only between sites with like neighbours, and to about 0.03 electron. A positive imbalance makes Vzz more positive, but uneven p orbitals, which aren't counted, often outweigh it.", "The gradient at Pt1, Pt2 and Pt3 is what is left of large parts that cancel.", "At Sc1, Sc2 and Ti, a coarser mesh of k-points may change the gradient by up to a quarter, or by 0.04 × 10²¹ V/m² where it is small.", "We haven't compared a gradient at Pt1, Pt2 and Pt3 with measurement, so the known error doesn't cover it."]}, "run_times": {"this_property": ["r²SCAN single point with electric field gradients (10 atoms, 2,352 k-points): 83 s on 4 vCPUs (Intel Xeon).", "r²SCAN single point with electric field gradients on a coarser k-mesh as a check (10 atoms, 1,176 k-points): 69 s on 4 vCPUs (Intel Xeon).", "r²SCAN single point (10 atoms, 484 k-points): 27 s on 4 vCPUs (AMD EPYC).", "Together these used 12 vCPU-minutes."]}}